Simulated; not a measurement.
{"formula": "La4Au3In", "space_group": "Pmm2", "property": "Mössbauer parameters", "of": {"nucleus": "197Au"}, "method": {"name": "r²SCAN", "program": "dft", "known_error": "Those of linear gold(I) were 11 to 38% too small, and those of square-planar gold(III) up to 1.9 mm/s off, most of all where the measured one is near zero. These runs use the DFT code's usual PAW data, as the ground state did."}, "notes": ["The hyperfine field rests on the calculated magnetic order, leaves out its orbital and dipolar parts, which can be as large, and isn't given as a value. It has hardly been tested at this nucleus, and may be several times off.", "Spin–orbit coupling is left out, which can move the gradients at and beside Au and In. In our tests it moved some heavy elements' by next to nothing, and Bi's in Bi₂Se₃ by over half.", "The gradients are those of the magnetic state, whose order, uneven filling of the orbitals or slight distortion can give a site a gradient or an asymmetry that the structure's symmetry forbids.", "The line was fitted to shifts from −1.47 to +2.45 mm/s, so one outside that range may be further off."], "caution": "The crystal's structure or ground state is in some doubt; see the notes after the results.", "values": {"sites": {"Au1": {"isomer_shift_mm_per_s": null, "quadrupole_splitting_mm_per_s": 1.85, "Vzz_1e21_V_per_m2": 17.4, "asymmetry": 0.03, "Vzz_axis": "along a", "contact_hyperfine_field_T": null}, "Au2": {"isomer_shift_mm_per_s": null, "quadrupole_splitting_mm_per_s": 1.68, "Vzz_1e21_V_per_m2": 15.3, "asymmetry": 0.48, "Vzz_axis": "along a", "contact_hyperfine_field_T": null}, "Au3": {"isomer_shift_mm_per_s": null, "quadrupole_splitting_mm_per_s": 2.73, "Vzz_1e21_V_per_m2": 25.5, "asymmetry": 0.24, "Vzz_axis": "along a", "contact_hyperfine_field_T": null}}}, "structure": {"cell": {"a": 4.072, "b": 4.841, "c": 11.734}, "sites": [["La", "1a", 0, 0, 0], ["La", "1b", 0, 0.5, 0.2917], ["La", "1c", 0.5, 0, 0.5122], ["La", "1d", 0.5, 0.5, 0.7733], ["Au", "1a", 0, 0, 0.7276], ["Au", "1b", 0, 0.5, 0.5604], ["Au", "1c", 0.5, 0, 0.2334], ["In", "1d", 0.5, 0.5, 0.0682]], "relaxed_in": "r²SCAN", "starting_structure": "a calculated one from the Alexandria database"}, "ground_state": {"method": "r²SCAN", "program": "dft", "energy_above_hull_meV_per_atom": 49, "magnetic_order": "ferromagnetic", "kind_of_order_is_decided_in_this_method": false}, "notes_on_the_results": {"notes": ["The parameters are for atoms at rest. Velocities are for the γ ray of 77.3 keV. The splitting has the sign of eQVzz, for the ground level's tabulated quadrupole moment Q of +547 mb (Stone, IAEA, INDC(NDS)-0833, 2021). A site's number counts its element's sites in the structure's order.", "At Au1 the isomer shift comes out as +6.98 mm/s.", "At Au1 the calculation gives a contact hyperfine field of −1.7 T, counted as positive along the crystal's net spin moment.", "At Au2 the isomer shift comes out as +7.04 mm/s.", "At Au2 the calculation gives a contact hyperfine field of −1.9 T, counted as positive along the crystal's net spin moment.", "At Au3 the isomer shift comes out as +6.26 mm/s.", "At Au3 the calculation gives a contact hyperfine field of +1.6 T, counted as positive along the crystal's net spin moment.", "By Löwdin's projections in the DFT code, Au1's d orbitals hold 9.57 electrons, and dxy + dx²−y² − (dxz + dyz)/2 − dz² is −0.02, with z along the axis of Vzz; Au2's d orbitals hold 9.56 electrons, and dxy + dx²−y² − (dxz + dyz)/2 − dz² is −0.01, with z along the axis of Vzz; Au3's d orbitals hold 9.57 electrons, and dxy + dx²−y² − (dxz + dyz)/2 − dz² is −0.03, with z along the axis of Vzz. These counts move charge from anions to cations, so they compare only between sites with like neighbours, and to about 0.03 electron. A positive imbalance makes Vzz more positive, but uneven p orbitals, which aren't counted, often outweigh it.", "The isomer shift is against a source in Pt, from the density at the nucleus by a straight line that is fitted to the measured shifts of 12 sites. It misses those by nearly a fifth of their range, so the shift isn't given as a value.", "The remaining notes are on the crystal's structure and ground state.", "The magnetic order is undecided, since a rougher run with opposed spins, which are slight within the atomic spheres, ended near or below parallel spins and wasn't followed up. DFT often gives a metal weak moments that the real one lacks, so this one's may not be real."]}, "run_times": {"this_property": ["r²SCAN single point with electric field gradients (8 atoms, 1,680 k-points, spin-polarised): 2.3 min on 16 vCPUs (Intel Xeon).", "r²SCAN single point with electric field gradients on a coarser k-mesh as a check (8 atoms, 792 k-points, spin-polarised): 3.7 min on 16 vCPUs (Intel Xeon).", "r²SCAN single point (8 atoms, 378 k-points, spin-polarised): 1.7 min on 16 vCPUs (AMD EPYC).", "Together these used 2.0 vCPU-hours."]}}